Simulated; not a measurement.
{"formula": "Na2PuCl5", "space_group": "Cmcm", "property": "magnetic ground state among collinear orders", "method": {"name": "r²SCAN+rVV10", "program": "dft", "known_error": "On compounds of Ce, Yb and the actinides in our tests, it told rightly whether a magnet has a net moment or is an antiferromagnet in 29 of 41, and gave moments to 30 of 43 that have no magnetic order."}, "notes": ["The moments are spins alone, and a site's is that within a sphere whose radius is about 0.4 of its atom's shortest bond.", "The values with spin–orbit coupling rest on a further run, with no atom moved and the spins started along c. All the others leave it out. A small change in an actinide's spin doesn't show that the coupling matters little.", "A partly filled 5f shell has several states in r²SCAN, and a calculation can end in one that is up to 0.1 eV per atom above the lowest, with another gap and another ranking of the magnetic orders.", "The moments on plutonium are the spins alone, without the orbital moment, which opposes the spin and is usually as large or larger. The real moments on plutonium, and their order, may be quite different, or they may vanish. With five 5f electrons plutonium's real moment is about 1 μB at most, and with six it is zero, so a larger spin here doesn't mean a larger real moment.", "r²SCAN puts the filled 5f levels of plutonium too high and the empty ones too low, so the real gap may be much wider than r²SCAN's, as it was by 1.5 to 2 eV in our tests of three dioxides."], "caution": "Some of these results are doubtful; see the notes after them.", "structure": {"cell": {"a": 5.387, "b": 13.243, "c": 13.575}, "sites": [["Na", "8f", 0, 0.1481, 0.0548], ["Pu", "4c", 0, 0.8053, 0.25], ["Cl", "4c", 0, 0.2511, 0.25], ["Cl", "8f", 0, 0.0463, 0.6199], ["Cl", "8f", 0, 0.3136, 0.5834]], "relaxed_in": "r²SCAN+rVV10", "starting_structure": "a calculated one from the Alexandria database"}, "values": {"magnetic_order": "ferromagnetic", "kind_of_order_is_decided_in_this_method": false, "net_moment_μB_per_formula_unit": 5.0, "magnetisation_T": 0.24, "site_moments_μB": {"Pu": 4.67}, "with_spin_orbit": {"sizes_of_spin_moments_μB": {"Pu": 4.51}, "net_spin_moment_μB_per_formula_unit": 4.86}, "without_it_on_the_same_k_points": {"sizes_of_spin_moments_μB": {"Pu": 4.67}, "net_spin_moment_μB_per_formula_unit": 5.0}}, "ground_state": {"method": "r²SCAN+rVV10", "program": "dft", "energy_above_hull_meV_per_atom": 84}, "notes_on_the_results": {"notes": ["By their coarse meshes of k-points, the list's energies can be several meV off.", "The magnetic order is undecided, since the lowest states are too close to rank with confidence. One of them has opposed spins and no net moment, and the values are for another. The pairs that Cl bridges at over 140° are Pu–Cl–Pu at 5.39 Å (150°).", "This is the lowest state found from eight collinear starts. The list's distances and energies, per Pu, are from rougher runs with fewer k-points, on the structure relaxed from parallel spins. With the full k-points, and relaxed only where that promised a gain, the best other state (spins opposed in none of the pairs at 5.39 Å, none at 7.15 Å and all at 7.45 Å) lies 0.1 meV per Pu higher. In the rougher runs, an opposed order at +0.9 meV per Pu has a gap in r²SCAN+rVV10 that is 0.06 eV wider than parallel spins'. The list leaves out further states, from +0.2 up."]}}